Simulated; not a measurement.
{"step": "CH4* → CH3* + H*", "face": "Co(0001)", "about": "Part of a network of reactions for the thermal atomic layer deposition of Co on itself. The slab was cut from the crystal at rev-vdW-DF2's lattice (a = 2.478, c = 4.003 Å), and is 6.0 Å thick, with its lowest 50% of atoms held. It's a magnet in rev-vdW-DF2, with up to 1.7 μB on an atom, and the learned potentials that proposed its structures take no spin. In rev-vdW-DF2's tests of this slab with Cl, CO and an adatom, a finer k-mesh than the energies' moved an energy of adsorption by up to 0.02 eV (1.2%), a wider cell (where the site was the same) by 0.01 eV (0.7%), and more held layers by 0.02 eV (0.9%), where the percentages are of those energies' mean size. r²SCAN+rVV10 makes the clean slab a stronger magnet than rev-vdW-DF2 does (1.80 μB an atom against 1.67), and can stand apart on it: counted from CH₄ and H₂, it puts a C atom 0.67 eV higher, against at most 0.13 on the pure metals without spin.", "method": "Plane-wave PAW DFT in our DFT code. rev-vdW-DF2 made the structures and vibrations, from starts that learned potentials proposed, and r²SCAN+rVV10, optB88-vdW and RPBE are single points on those structures. optB88-vdW is close kin to rev-vdW-DF2, so their agreement shows little, and RPBE has no dispersion, so it binds large fragments too weakly. A star marks what is adsorbed. Each fragment is alone in its cell on a clean face, where a film that grows is crowded and rough. Energies are electronic, with no zero-point energy unless they say so. The slab is Co64, with its lowest 32 atoms held, in a cell of 0.85 nm² by 22.5 Å, with a dipole correction. Its k-mesh is 2×2 shifted for structures and 3×3 shifted for energies, which are extrapolated from a Gaussian smearing of 0.2 eV. Each energy had a search for lower electronic states. rev-vdW-DF2's also tested for a magnet, and the other methods have spin only where it found one. Wavenumbers are with the slab held still, so by the reduced mass the stretch of a bond to one of its atoms is too low, by up to about half where that atom is much the lighter. Reactants and products are each at their lowest found, and apart, from runs that aren't among those timed here. Free molecules and solids were relaxed in rev-vdW-DF2 too, in cells and meshes of their own, and each method has one cutoff for them and the slab. Atoms count as bonded within 1.22 times the sum of their covalent radii plus 0.1 Å, and hollows of different stacking aren't told apart.", "search": "The learned potential PET-MAD began 18 scans and 40 guesses with the bonds half made, and refined the lowest, which it also tried at 24 other places. Another learned potential climbed from 32 copies of the lowest tops. DFT tried 2 of the lowest paths, and a lower one may exist. Moves between sites and conformers are taken to be faster than the step. One calculator jumped between all these structures, which is the likely cause of any warning on its trajectory's energy.", "known_errors": ["Against 15 barriers of small molecules on Ru, Rh, Ir and NiAl, derived from measurements (three are those of functionals that match molecular beams, one of them RPBE), the mean absolute error was 0.41 eV (46% of the mean size) in rev-vdW-DF2, 0.50 (55%) in r²SCAN+rVV10, 0.35 (39%) in optB88-vdW and 0.16 (18%) in RPBE. On average rev-vdW-DF2 put the 7 from the gas 0.56 eV (77%) too low, the 5 splittings on the surface 0.29 eV (31%) too low and the 3 recombinations 0.28 eV (22%) too high. In rev-vdW-DF2, 29 differences between them of over 0.2 eV (0.87 on average) were 58% off, and 86% had the right sign. So rev-vdW-DF2 missed our pass mark (0.2 eV and 25%, with differences under 50% off and 85% right in sign). RPBE met it. Trends between faces are barely tested. No measured case had a halogen, a precursor or a large ligand, or was on Mo or a silicide.", "A random 162 steps were searched again on PET-MAD alone, about three times as hard and from another seed. In rev-vdW-DF2 its top was over 0.1 eV lower (about 14% of a typical barrier) in 24, and that much higher in 11. Only 10 of the lower ones were converged saddles that lead to the products, and those were at most 0.5 eV lower.", "As a test of the program alone, VASP made r²SCAN+rVV10 single points on the same structures for 1099 steps of smaller fragments without spin. Its barriers differed from our DFT code's by a mean 0.004 eV (0.6% of their mean size), and by at most 0.03."], "outcome": "The top is a saddle that was converged on DFT's forces, with a negative curvature along its mode. DFT relaxations from its two sides gave the structures before and after it. Those could stop at 0.05 eV/Å, so either may be a shelf and no true minimum.", "top_above_the_reactants_eV": {"rev-vdW-DF2": 0.88, "r²SCAN+rVV10": 0.95, "optB88-vdW": 0.98, "RPBE": 1.27, "range": "0.39 eV, 38% of their mean size (0.10 eV without RPBE)"}, "top_above_the_free_molecule_eV": {"rev-vdW-DF2": 0.76, "r²SCAN+rVV10": 0.79, "optB88-vdW": 0.81, "RPBE": 1.33, "range": "0.57 eV, 62% of their mean size (0.05 eV without RPBE)", "signs": "agree"}, "reaction_energy_eV": {"rev-vdW-DF2": -0.22, "r²SCAN+rVV10": -0.35, "optB88-vdW": -0.06, "RPBE": 0.34, "range": "0.69 eV, 285% of their mean size (0.29 eV without RPBE)", "signs": "differ, but only by RPBE's"}, "rates": {"about": "By transition-state theory, at kT/h over the highest in free energy of the top and the two sides, with no tunnelling, diffusion or count of equivalent paths. Where two fragments meet, a constant is per site, and is to be multiplied by both coverages. The adsorbate's atoms vibrate harmonically on a rigid slab, with imaginary modes and those under 50 cm⁻¹ raised to that, which understates the entropy of what is loosely bound.", "°C": [200, 300, 400], "forward": {"rev-vdW-DF2_zero_point_change_to_the_top_eV": -0.14, "rev-vdW-DF2_prefactor_over_the_top_at_300_°C_per_s": "8.6e+10", "log10_rate_constant_per_s": {"rev-vdW-DF2": [3.0, 4.4, 5.4], "r²SCAN+rVV10": [2.3, 3.8, 4.9], "optB88-vdW": [2.0, 3.6, 4.7], "RPBE": [-1.1, 1.0, 2.5], "range": [4.1, 3.4, 2.9], "range_without_RPBE": [1.0, 0.8, 0.7]}}, "backward": {"rev-vdW-DF2_zero_point_change_to_the_top_eV": 0.0, "rev-vdW-DF2_prefactor_over_the_top_at_300_°C_per_s": "1.9e+14", "log10_rate_constant_per_s": {"rev-vdW-DF2": [2.5, 4.6, 6.1], "r²SCAN+rVV10": [0.4, 2.9, 4.7], "optB88-vdW": [3.2, 5.2, 6.6], "RPBE": [4.4, 6.2, 7.5], "range": [4.0, 3.3, 2.8], "range_without_RPBE": [2.8, 2.3, 1.9]}}, "from_the_gas": {"about": "Of an ideal gas that is trapped at every collision, and then either leaves or takes this step, on 15 sites a nm².", "collisions_per_site_and_s_at_10_Pa": [20000.0, 18000.0, 17000.0], "log10_chance_per_collision": {"rev-vdW-DF2": [-8.4, -7.1, -6.1], "r²SCAN+rVV10": [-8.7, -7.3, -6.3], "optB88-vdW": [-9.0, -7.5, -6.5], "RPBE": [-14.5, -12.1, -10.4], "range": [6.1, 5.0, 4.3], "range_without_RPBE": [0.6, 0.4, 0.4]}}}, "in_rev-vdW-DF2": {"apart": {"CH4*": "no bond to the slab", "CH3*": "C to 3 Co", "H*": "H to 3 Co"}, "along_the_path": {"before": {"eV_against_the_top_on_the_structures_mesh": -0.86, "parting_C1–H4_Å": 1.1, "bonded": "no bond to the slab"}, "top": {"eV_against_the_top_on_the_structures_mesh": 0.0, "parting_C1–H4_Å": 1.57, "bonded": "C to 1 Co; H to 1 Co"}, "after": {"eV_against_the_top_on_the_structures_mesh": -0.95, "parting_C1–H4_Å": 2.79, "bonded": "C to 3 Co; H to 3 Co"}}, "at_the_top": {"bonds_to_the_slab_Å": {"C1–Co(s)": [2.12], "H4–Co(s)": [1.56]}, "own_bonds_Å": {"C1–H2": 1.1, "C1–H3": 1.1, "C1–H5": 1.1}, "bader_charge_e": -0.21, "bader_charges_e": {"C1": -0.2, "H2": 0.03, "H3": 0.03, "H4": -0.09, "H5": 0.03}, "work_function_eV": {"clean": 5.21, "with_it": 4.83}, "d_band_centre_of_the_bonded_atoms_when_clean_eV": -1.39, "moment_of_the_cell_μB": {"clean": 106.89, "with_it": 106.16}, "largest_move_of_a_slab_atom_Å": 0.14, "wavenumbers_cm-1": "927i 44 95 119 324 371 723 823 1160 1382 1394 1649 2925 3013 3042", "structure_Å": "C1 0.00 0.00 2.26; H2 -0.87 -0.42 2.78; H3 0.93 -0.37 2.72; H4 -0.06 -1.15 1.19; H5 -0.04 1.10 2.32; Co(s) -0.03 0.00 0.14"}}, "notes": ["No barrier was sought between the gas and its adsorbed state."], "run_times": ["a search for a fragment's poses with the learned potential PET-MAD (69 atoms): 88 s on 16 vCPUs (Intel Xeon).", "a search for a step's saddles with the learned potential PET-MAD (69 atoms): 1,118 s on 16 vCPUs (Intel Xeon).", "rev-vdW-DF2 search for a saddle and its ends in our DFT code, with the learned potential PET-MAD choosing the steps (69 atoms): 1,821 s on 16 vCPUs (AMD EPYC).", "rev-vdW-DF2 relaxation of a slab in our DFT code (64 atoms): 82 s on 16 vCPUs (Intel Xeon).", "rev-vdW-DF2 single point on a slab in our DFT code, with a search for lower electronic states, 3 runs (64 to 69 atoms): 138 to 380 s each on 16 vCPUs (Intel Xeon).", "r²SCAN+rVV10 single point on a slab in our DFT code, with a search for lower electronic states, 2 runs (64 to 69 atoms): 241 to 314 s each on 16 vCPUs (AMD EPYC, Intel Xeon).", "optB88-vdW single point on a slab in our DFT code, with a search for lower electronic states, 2 runs (64 to 69 atoms): 160 to 277 s each on 16 vCPUs (AMD EPYC, Intel Xeon).", "RPBE single point on a slab in our DFT code, with a search for lower electronic states, 2 runs (64 to 69 atoms): 124 to 310 s each on 16 vCPUs (AMD EPYC, Intel Xeon).", "searches for saddles and their ends with a learned potential, and not DFT (69 atoms): 18 s on one shared H100.", "rev-vdW-DF2 force constants of an adsorbate by finite differences in our DFT code (69 atoms): 1,050 s on 16 vCPUs (Intel Xeon)."]}